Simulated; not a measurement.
{"formula": "GeN2I2", "space_group": "C2/m", "property": "orbital make-up of the electronic states", "method": {"name": "r²SCAN+rVV10, with Löwdin's projections of the states", "program": "our DFT code", "known_error": "In our tests on 61 crystals, our DFT code and VASP agreed within 0.05 eV on a centre and 1 point on a share nine times in ten, but another choice of orbitals often changes a share by 10 to 60% of itself, and typically moves a centre by 0.1 eV, or by 0.3 for an early metal's d and 0.7 for a metal's p."}, "notes": ["Our DFT code projects the states on free atoms' orbitals, made orthogonal by Löwdin's method, and our own script averages over energy, so counts and shares are approximate.", "A shell's centre is the mean energy of the middle 80% of its filled states, over all its element's atoms, and its marks are the means around their 10% and 90% points. Its count includes its share of the bonds, so a formally empty shell has one too.", "What a shell has below the lowest energy that is counted, as in the 2s bands of N, O and F, is left out, so its count can be short.", "Energies are from the valence-band top, and states are counted down to −12 eV, or −17 for Ge 4s. A shell may have gaps between its marks, so its centre is a mean and needn't be a level. Weight in a distant band can pull a mark far out, and the centre too.", "The shares of the highest filled and the lowest empty state are means over any states that are degenerate with them. Those within 0.3 eV can differ, since a flatter band nearby can outweigh that state.", "The rest of the states lies in shells that aren't named, such as most elements' outer s, or in no orbital, as between the atoms.", "These states are calculated without spin–orbit coupling, which would split I 5p.", "The remaining notes are on the crystal's structure and ground state.", "The gap in r²SCAN+rVV10 is typically 20 to 30% too narrow, by our tests.", "With spin–orbit coupling a gap in r²SCAN+rVV10 is usually too narrow, so it needn't be nearer the real one than the gap without."], "values": {"filled_shells": {"Ge 4s": {"electrons_per_atom": 2.0, "centre_eV": -6.43, "lower_mark_eV": -9.4, "upper_mark_eV": -0.4}, "Ge 4p": {"electrons_per_atom": 1.6, "centre_eV": -2.96, "lower_mark_eV": -3.9, "upper_mark_eV": -1.9}, "N 2p": {"electrons_per_atom": 3.0, "centre_eV": -6.01, "lower_mark_eV": -7.8, "upper_mark_eV": -4.8}, "I 5p": {"electrons_per_atom": 5.1, "centre_eV": -1.97, "lower_mark_eV": -4.1, "upper_mark_eV": -0.6}}, "shares_within_0.3_eV_of_the_valence_band_top_percent": {"I 5p": 77, "Ge 4s": 21, "Ge 4p": 1, "the rest": 1}, "shares_within_0.3_eV_of_the_conduction_band_bottom_percent": {"Ge 4p": 74, "I 5p": 13, "N 2p": 1, "the rest": 13}, "shares_of_the_highest_filled_state_percent": {"I 5p": 78, "Ge 4s": 21, "the rest": 1}, "shares_of_the_lowest_empty_state_percent": {"Ge 4p": 75, "I 5p": 8, "N 2p": 1, "the rest": 16}}, "structure": {"cell": {"a": 7.285, "b": 4.218, "c": 10.182, "beta": 97.7}, "sites": [["Ge", "2a", 0, 0, 0], ["N", "4i", 0.0627, 0, 0.4758], ["I", "4i", 0.3661, 0, 0.1737]], "relaxed_in": "r²SCAN+rVV10", "starting_structure": "a calculated one from the Alexandria database"}, "ground_state": {"method": "r²SCAN+rVV10", "program": "our DFT code", "energy_above_hull_meV_per_atom": 26, "magnetic_order": "none"}, "run_times": {"this_property": ["Our DFT code, r²SCAN+rVV10 single point with density of states (5 atoms, 147 k-points, 1,350-point k-mesh for the density of states): 7 s on 16 vCPUs (AMD EPYC)."]}}